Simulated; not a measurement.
{"formula": "Y2Rh2In3", "space_group": "C2/m", "property": "surface energy and work function", "of": {"face": "(0 0 1)", "termination": "In, with Y at 1.63 Å beneath it as cut"}, "method": {"name": "r²SCAN on a slab", "program": "dft", "known_error": "In our r²SCAN tests, work functions were 0.2 eV too low on average and up to 0.7 (37 faces of 16 crystals), and five elements' mean surface energies within 21% of measurement; compounds' are untested."}, "notes": ["The surface stress is rough: in our test on one face of a metal, it went from 0.8 to 1.9 N/m with the mesh and the thickness.", "The slab is bare and stoichiometric. A learned potential (PET-OMat) chose its cut and starting positions, from which r²SCAN relaxed it. A reconstruction may have been missed, and no other thickness was tried."], "values": {"surface_energy_J_per_m2": 1.26, "work_function_eV": 3.96, "tensile_surface_stress_averaged_over_directions_N_per_m": 1.0, "outer_atoms_move_out_from_slab_middle_A": {"In": -0.16}}, "structure": {"cell": {"a": 10.06, "b": 4.388, "c": 7.36, "beta": 111.71}, "sites": [["Y", "4i", 0.3524, 0, 0.2108], ["Rh", "4i", 0.3581, 0, 0.8064], ["In", "2a", 0, 0, 0], ["In", "4i", 0.1327, 0, 0.449]], "relaxed_in": "r²SCAN", "starting_structure": "a calculated one from the Alexandria database", "slab": {"atoms": 14, "thickness_A": 13.7, "surface_cell": {"a": 4.39, "b": 5.49, "gamma": 113.6}}}, "ground_state": {"method": "r²SCAN", "program": "dft", "energy_above_hull_meV_per_atom": 24, "magnetic_order": "none"}, "notes_on_the_results": {"notes": ["The cut breaks 18.1 Y–In (3.29 Å), 13.6 In–In (3.03 to 3.10 Å) and 9.1 Rh–In (2.77 Å) bonds per nm², for the two new faces together.", "Another cut of this face gives 1.22 J/m², as the mean of its two sides.", "Another cut of this face gives 1.21 J/m², as the mean of its two sides."]}, "run_times": {"this_property": ["The learned potential PET-OMat, first guess at the structure, which DFT may not use (7 atoms): 8 s on 4 vCPUs (AMD EPYC).", "The learned potential PET-OMat, screening and relaxations of candidate slabs, 3 runs (at most 112 atoms): from 31 s (1 face) to 2.8 min (14 faces) on 16 vCPUs (AMD EPYC), summing to 4.0 min.", "r²SCAN relaxation in a fixed cell, 5 runs (cell with vacuum): from 22 s (14 atoms, 81 k-points, 5 steps) to 2.3 min (28 atoms, 35 k-points, 5 steps) on 16 vCPUs, summing to 5.5 min.", "r²SCAN single point, 9 runs: from 25 s (14 atoms, 169 k-points, cell with vacuum) to 85 s (28 atoms, 70 k-points, cell with vacuum) on 16 vCPUs, summing to 6.7 min.", "Together these used 4.4 vCPU-hours.", "These runs were for 5 cuts of its faces together."]}}